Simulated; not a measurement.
{"material": "amorphous Sb₄₅Se₅₅", "nominal_atomic_percent": {"Sb": 45.0, "Se": 55.0}, "how_its_cells_were_made": "A learned potential (a NEP) cooled 6 melts of about 100 atoms (starting temperature 1200 K) at 0.7 to 2.1 K/ps, under 0.3 GPa, and another, PET-MAD, annealed them. VASP, in r²SCAN+rVV10 without spin, then relaxed each glass's atoms and volume at 0 K. The melts were cooled under a load, which was chosen to bring six trial glasses near their measured densities. So fast a quench leaves more disorder than a real glass has, and the composition may really crystallise or unmix.", "cell": "Number 4 of 6. One cell's values scatter about the glass's.", "atoms_in_the_cell": {"Sb": 46, "Se": 56}, "structure": {"method": "A learned potential's quench, last relaxed in r²SCAN+rVV10 by our DFT code.", "cubic_cell_side_angstrom": 14.723, "positions_angstrom": {"Sb": [[6.44, 5.92, 9.68], [14.32, 4.49, 7.6], [13.74, 2.56, 12.3], [7.15, 11.79, 2.77], [4.5, 2.78, 1.01], [13.41, 12.18, 3.95], [11.39, 14.38, 6.0], [3.59, 12.74, 4.84], [0.79, 6.21, 2.13], [4.07, 9.05, 2.64], [5.53, 7.57, 11.91], [4.63, 13.76, 8.57], [1.12, 5.59, 10.97], [7.15, 13.14, 10.17], [0.62, 14.64, 9.6], [8.14, 5.21, 5.83], [2.16, 8.6, 13.56], [13.03, 3.41, 1.87], [14.05, 8.58, 5.66], [9.04, 1.69, 14.72], [12.05, 11.35, 7.91], [4.58, 14.07, 14.58], [11.43, 8.63, 11.32], [14.08, 11.65, 12.0], [10.09, 6.97, 2.36], [2.85, 7.58, 7.63], [14.23, 5.75, 4.88], [1.42, 14.68, 2.63], [5.23, 5.39, 0.13], [10.53, 14.53, 11.46], [6.21, 10.44, 6.24], [4.66, 4.64, 4.68], [11.59, 8.56, 7.19], [1.68, 14.66, 14.51], [3.2, 11.95, 11.06], [13.13, 8.87, 0.52], [8.21, 9.73, 9.54], [1.71, 1.51, 5.76], [8.75, 5.5, 13.22], [10.81, 4.69, 9.89], [1.74, 2.81, 0.17], [4.97, 1.88, 8.83], [7.72, 8.22, 0.99], [8.35, 0.74, 3.83], [10.65, 11.69, 14.35], [8.91, 1.66, 8.26]], "Se": [[5.82, 6.39, 6.2], [7.17, 3.98, 3.82], [0.31, 8.13, 8.05], [3.78, 9.94, 5.68], [13.96, 9.04, 11.67], [6.73, 2.06, 6.92], [4.12, 6.03, 2.41], [1.7, 11.64, 13.18], [13.89, 0.01, 11.92], [13.44, 5.71, 0.62], [6.57, 8.56, 3.27], [10.35, 10.58, 6.12], [7.73, 10.81, 0.46], [0.46, 12.01, 9.57], [0.76, 8.79, 1.85], [13.25, 0.05, 4.16], [11.83, 5.24, 7.56], [2.34, 5.94, 13.25], [10.28, 2.02, 6.02], [2.9, 14.67, 10.91], [10.49, 3.59, 13.57], [0.81, 3.11, 2.66], [14.15, 11.81, 6.41], [7.42, 9.31, 11.95], [13.28, 11.51, 0.23], [11.66, 9.05, 2.69], [11.07, 0.1, 14.04], [6.01, 13.15, 6.19], [5.29, 12.45, 12.6], [1.38, 3.0, 11.26], [9.39, 7.3, 4.83], [4.54, 11.74, 2.37], [3.87, 0.38, 3.49], [3.18, 5.59, 9.45], [7.95, 0.3, 11.76], [5.75, 9.92, 8.74], [10.51, 11.9, 11.73], [7.34, 14.18, 1.71], [14.05, 2.06, 6.85], [12.06, 6.14, 11.69], [2.38, 6.33, 5.42], [5.27, 1.64, 13.56], [10.06, 2.07, 2.34], [7.72, 4.78, 0.79], [9.13, 13.8, 8.39], [12.09, 4.42, 4.02], [10.55, 9.0, 13.81], [1.2, 12.07, 3.11], [2.03, 14.01, 6.97], [9.79, 13.31, 4.26], [3.1, 3.0, 7.45], [4.44, 9.02, 14.71], [8.65, 7.18, 8.95], [7.18, 4.24, 11.56], [3.41, 8.93, 11.19], [12.51, 2.73, 10.01]]}}, "density": {"method": "The volume that VASP's r²SCAN+rVV10 gave after the learned potential's quench.", "known_error": "It was about 4% under the measured density in 32 chalcogenide glasses and films.", "g_per_cm3": 5.22}, "thermal_conductivity": {"method": "Calculated by the harmonic theory of Allen and Feldman, in r²SCAN+rVV10 without spin, by our plane-wave PAW DFT code. That relaxed the cell's atoms again at its volume, to 0.003 eV/Å, and found its force constants by perturbation theory, at 300 eV and Γ. They were interpolated to 4×4×4 wavevectors, with the long-ranged forces of the Born charges. A mode's diffusivity sums its couplings to the others by the heat flux, and we gave that sum's delta function a Gaussian's standard deviation of 0.31 meV, which is four spacings of the lower half of the modes. The modes have Bose–Einstein statistics, and the structure is frozen at every temperature. Anharmonicity, the long free paths of sound waves, any electrons' heat and a film's interfaces are left out.", "known_error": "It usually reads low, and it failed its check on changes. For about 35 chalcogenide glasses and films at room temperature, it gave a median of about 0.75 of the measured value, and 0.6 to 1.15 for eight in ten. Most bulk selenides read about 0.7, as did Ge₂Sb₂Te₅, the best-measured film, while one laboratory's films and two Te-rich glasses mostly read high. It followed the changes among bulk Ge–Ga–Se glasses, but among like tellurides it did worse than assuming none. Other temperatures are unchecked, and many such glasses soften or crystallise below 600 K.", "cautions": ["Some of these results are doubtful; see the notes after them."], "at_300_k_w_per_m_k": 0.174, "along_x_y_and_z_at_300_k_w_per_m_k": [0.181, 0.187, 0.153], "by_temperature_w_per_m_k": {"100 K": 0.156, "150 K": 0.166, "200 K": 0.171, "250 K": 0.173, "300 K": 0.174, "400 K": 0.175, "500 K": 0.176, "600 K": 0.176}, "notes_on_the_results": {"cautions": ["In this cell, some interpolated modes away from Γ are imaginary, and are left out."]}}, "dielectric_response": {"method": "Perturbation theory in r²SCAN+rVV10 by our DFT code, on one shifted k-point, with the ions' part from the harmonic modes at Γ. One soft mode can dominate that part in a cell.", "known_error": "These weren't checked against measurements, and defect levels in a quenched cell's gap can inflate them. In 99 chalcogenide cells the electronic constant was a median 6% above that of a method in VASP, and the static one 9%. In this cell, the program warned that the k-points may be too few for this response.", "electronic_dielectric_constant": 11.3, "static_dielectric_constant": 24.6, "mean_born_charges_e": {"Sb": 2.59, "Se": -2.13}}, "notes_on_the_results": {"remarks": ["1 of the 6 melts showed Bragg peaks at first, and ended amorphous only when cooled again, faster."]}, "run_times": ["r²SCAN+rVV10 relaxation, perturbation theory with a field and Allen–Feldman sums in our DFT code (102 atoms): 2,812 s on 16 vCPUs (AMD EPYC)."]}